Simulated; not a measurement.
{"formula": "WRh2Ir", "space_group": "Ama2", "property": "relaxed structure and formation energy", "method": {"name": "r²SCAN", "program": "dft", "known_error": "On alloys and other crystals with few anions or none in our tests, it missed measured formation enthalpies by 0.05 eV per atom and volumes by 1.5% on average. Its competing phases and elements may have used any of our builds. Put on one zero, their energies agreed within 0.13 meV per atom in nine of ten, but about one magnetic run in fifty ended in another state."}, "notes": ["A learned potential took the relaxation's first steps, and DFT finished it. No distortion of lower symmetry was looked for, except any that an order of spins or orbitals brings, so the crystal may be unstable against one.", "The values with spin–orbit coupling rest on a further run, with no atom moved. All the others leave it out.", "The hull is built from a list of measured and predicted phases of these elements, in the same method. Most of those were relaxed by a learned potential and then loosely by DFT, which in a few left the potential's cell as it was.", "In our tests the cohesive energies of 22 transition metals missed by 0.4 eV per atom on average, and a compound carries its elements' errors in proportion.", "The states at the Fermi level are averaged over about 0.1 eV.", "A label such as Rh1 counts that element's sites, in the structure's order.", "The formation energy is relative to bcc W, fcc Rh and fcc Ir.", "Our list of phases has no other structure of this formula, so none was compared."], "structure": {"cell": {"a": 4.363, "b": 9.477, "c": 5.484}, "sites": [["W", "4b", 0.25, 0.1661, 0], ["Rh", "4b", 0.25, 0.1664, 0.4985], ["Rh", "4b", 0.25, 0.4157, 0.7478], ["Ir", "4b", 0.25, 0.4165, 0.2469]], "relaxed_in": "r²SCAN", "before_relaxation": {"source": "a calculated one from the Open Quantum Materials Database", "space_group": "Ama2", "cell": {"a": 4.394, "b": 9.548, "c": 5.523}, "sites": [["W", "4b", 0.25, 0.1663, 0], ["Rh", "4b", 0.25, 0.1666, 0.499], ["Rh", "4b", 0.25, 0.4158, 0.748], ["Ir", "4b", 0.25, 0.4165, 0.2476]]}}, "values": {"formation_energy_eV_per_atom": -0.32, "energy_above_hull_meV_per_atom": 0, "cohesive_energy_eV_per_atom": 6.81, "band_gap_eV": 0.0, "states_at_fermi_level_per_eV_per_atom": 0.68, "unenhanced_sommerfeld_coefficient_mJ_per_K2_per_mol_of_atoms": 1.61, "density_g_per_cm3": 17.04, "volume_Å3_per_atom": 14.17, "magnetic_order": "none", "formation_energy_with_spin_orbit_eV_per_atom": -0.316, "band_gap_with_spin_orbit_eV": 0.0, "states_at_fermi_level_with_spin_orbit_per_eV_per_atom": 0.68, "dimensions_of_bonding": 3, "is_polar": true, "nearest_neighbours_Å": {"W–Rh": 2.68, "Rh–Ir": 2.69}, "neighbours": {"W": "8 Rh at 2.68 to 2.75 Å and 4 Ir (2 at 2.70, 1 at 2.73 and 1 at 2.74 Å) [anticuboctahedron]", "Rh1": "4 Ir (2 at 2.69, 1 at 2.73 and 1 at 2.74 Å), 4 Rh (2 at 2.69, 1 at 2.73 and 1 at 2.75 Å) and 4 W (2 at 2.70, 1 at 2.73 and 1 at 2.75 Å) [anticuboctahedron]", "Rh2": "4 W (2 at 2.68, 1 at 2.73 and 1 at 2.74 Å), 6 Rh at 2.69 to 2.75 Å and 2 Ir at 2.74 and 2.75 Å [anticuboctahedron]", "Ir": "6 Rh at 2.69 to 2.75 Å, 2 Ir at 2.70 Å and 4 W (2 at 2.70, 1 at 2.73 and 1 at 2.74 Å) [anticuboctahedron]"}, "shortest_distances_of_other_pairs_Å": {"W–W": 3.83}, "lowest_mixture_of_other_formulas": [{"formula": "W2Rh3Ir3", "space_group": "Amm2", "share_of_atoms": 0.5, "formation_energy_eV_per_atom": -0.338, "structure_is_from": "OQMD"}, {"formula": "W2Rh5Ir", "space_group": "Amm2", "share_of_atoms": 0.5, "formation_energy_eV_per_atom": -0.3, "structure_is_from": "OQMD"}], "energy_above_that_mixture_meV_per_atom": -1}, "notes_on_the_results": {"notes": ["The relaxed crystal is itself among the listed phases, one from OQMD.", "No lower state came from starting with parallel or opposed spins."]}, "run_times": {"relaxation_and_ground_state": ["The learned potential PET-MAD, first guess at the structure, which DFT may not use (8 atoms): 14 s on 4 vCPUs (AMD EPYC).", "r²SCAN single point, 9 runs (8 atoms): from 12 s (288 k-points, light settings) to 52 s (288 k-points, spin-polarised, light settings) on 4 vCPUs (AMD EPYC), summing to 4.0 min.", "r²SCAN single point, 2 runs (16 atoms, 144 k-points, spin-polarised, light settings): 16 to 19 s each on 16 vCPUs (AMD EPYC).", "r²SCAN relaxation, 2 runs (8 atoms): 11 s (336 k-points, 5 steps) and 14 s (864 k-points, 3 steps) on 16 vCPUs (AMD EPYC).", "r²SCAN single point with band energies (8 atoms, 441 k-points, bands at 317 k-points): 13 s on 16 vCPUs (AMD EPYC).", "r²SCAN single point with density of states (8 atoms, 189 k-points, 1,512-point k-mesh for the density of states): 47 s on 4 vCPUs (AMD EPYC).", "r²SCAN+SOC single point with density of states (8 atoms, 189 k-points, 1,512-point k-mesh for the density of states): 33 s on 16 vCPUs (AMD EPYC).", "Together these used 48 vCPU-minutes."]}}